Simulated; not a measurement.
{"series": "The ions of ZrCl₃₋ₙ(OH)ₙ, in the gas", "what_changes": "the number of Cl ligands that OH replaces, n", "about": "These values are gathered from the members' own records, and the series may have further members that aren't given here. A pair of members is compared in the methods that have both. The methods disagree on it if two put it in opposite orders, each by more than any stated margin, and it's otherwise too close to tell if one is within that margin. Signs are counted likewise. A percentage is null where the mean size is within the margin. Agreement between methods doesn't show that they're right.", "quantities": [{"quantity": "the vertical ionisation energy, in eV", "methods_and_checks": ["Single points in PySCF, in a triple-zeta basis with diffuse functions (quadruple zeta for CCSD(T)), on ωB97X-D3(BJ) structures, with a shared spin–orbit shift and, unless the value is vertical, zero-point energy. A member may never have been made. The check that follows covers only the members that are marked as within it. On 24 measured vertical ionisation energies of transition metals' compounds (d⁰ and d¹⁰ halides and oxides, metallocenes and two carbonyls), ωB97M-V is off by a mean of 0.22 eV (2.3%), which passes the limit of 5% that was set beforehand, as do its trends."], "members": [{"member": "ZrCl3", "note": "It's within the check.", "ωB97M-V": 8.09, "PBE0-D3(BJ)": 8.06, "r²SCAN-D4": 8.0, "B2GP-PLYP-D3(BJ)": 8.03, "CCSD(T)": 8.08}, {"member": "ZrCl2(OH)", "ωB97M-V": 7.6, "PBE0-D3(BJ)": 7.61, "r²SCAN-D4": 7.56, "B2GP-PLYP-D3(BJ)": 7.58, "CCSD(T)": 7.62}, {"member": "ZrCl(OH)2", "ωB97M-V": 7.07, "PBE0-D3(BJ)": 7.1, "r²SCAN-D4": 7.07, "B2GP-PLYP-D3(BJ)": 7.07, "CCSD(T)": 7.11}, {"member": "Zr(OH)3", "ωB97M-V": 6.5, "PBE0-D3(BJ)": 6.56, "r²SCAN-D4": 6.54, "B2GP-PLYP-D3(BJ)": 6.52, "CCSD(T)": 6.56}], "agreement": {"margin": 0.05, "all methods": {"on_each_member's_sign": {"agree": 4, "disagree": 0}, "on_each_pair's_order": {"agree": 6, "disagree": 0}}, "PBE0-D3(BJ) against ωB97M-V": {"on_each_member's_sign": {"agree": 4, "disagree": 0}, "on_each_pair's_order": {"agree": 6, "disagree": 0}, "mean_difference": 0.0175, "mean_absolute_difference_as_percent_of_the_mean_size": 0.4, "mean_absolute_difference_in_changes_between_members_as_percent_of_their_mean_size": 5.5}, "r²SCAN-D4 against ωB97M-V": {"on_each_member's_sign": {"agree": 4, "disagree": 0}, "on_each_pair's_order": {"agree": 6, "disagree": 0}, "mean_difference": -0.0225, "mean_absolute_difference_as_percent_of_the_mean_size": 0.6, "mean_absolute_difference_in_changes_between_members_as_percent_of_their_mean_size": 8.1}, "B2GP-PLYP-D3(BJ) against ωB97M-V": {"on_each_member's_sign": {"agree": 4, "disagree": 0}, "on_each_pair's_order": {"agree": 6, "disagree": 0}, "mean_difference": -0.015, "mean_absolute_difference_as_percent_of_the_mean_size": 0.3, "mean_absolute_difference_in_changes_between_members_as_percent_of_their_mean_size": 4.9}, "CCSD(T) against ωB97M-V": {"on_each_member's_sign": {"agree": 4, "disagree": 0}, "on_each_pair's_order": {"agree": 6, "disagree": 0}, "mean_difference": 0.0275, "mean_absolute_difference_as_percent_of_the_mean_size": 0.4, "mean_absolute_difference_in_changes_between_members_as_percent_of_their_mean_size": 4.3}}}, {"quantity": "the adiabatic ionisation energy, in eV", "methods_and_checks": ["Single points in PySCF, in a triple-zeta basis with diffuse functions (quadruple zeta for CCSD(T)), on ωB97X-D3(BJ) structures, with a shared spin–orbit shift and, unless the value is vertical, zero-point energy. A member may never have been made. Each ion has the lowest form that any start reached. Other isomers weren't searched for, and may lie lower. The check that follows covers only the members that are marked as within it. On 23 measured adiabatic ionisation energies of transition metals' compounds (small oxides, carbonyls, Cp compounds and three monofluorides), ωB97M-V is off by a mean of 0.22 eV (2.9%), which passes the limit of 5% that was set beforehand, as do its trends."], "members": [{"member": "ZrCl3", "ωB97M-V": 7.89, "PBE0-D3(BJ)": 7.81, "r²SCAN-D4": 7.77, "B2GP-PLYP-D3(BJ)": 7.83, "CCSD(T)": 7.88}, {"member": "ZrCl2(OH)", "ωB97M-V": 7.4, "PBE0-D3(BJ)": 7.35, "r²SCAN-D4": 7.32, "B2GP-PLYP-D3(BJ)": 7.38, "CCSD(T)": 7.43}, {"member": "ZrCl(OH)2", "ωB97M-V": 6.87, "PBE0-D3(BJ)": 6.85, "r²SCAN-D4": 6.84, "B2GP-PLYP-D3(BJ)": 6.88, "CCSD(T)": 6.92}, {"member": "Zr(OH)3", "ωB97M-V": 6.32, "PBE0-D3(BJ)": 6.33, "r²SCAN-D4": 6.33, "B2GP-PLYP-D3(BJ)": 6.35, "CCSD(T)": 6.4}], "agreement": {"margin": 0.05, "all methods": {"on_each_member's_sign": {"agree": 4, "disagree": 0}, "on_each_pair's_order": {"agree": 6, "disagree": 0}}, "PBE0-D3(BJ) against ωB97M-V": {"on_each_member's_sign": {"agree": 4, "disagree": 0}, "on_each_pair's_order": {"agree": 6, "disagree": 0}, "mean_difference": -0.035, "mean_absolute_difference_as_percent_of_the_mean_size": 0.6, "mean_absolute_difference_in_changes_between_members_as_percent_of_their_mean_size": 5.7}, "r²SCAN-D4 against ωB97M-V": {"on_each_member's_sign": {"agree": 4, "disagree": 0}, "on_each_pair's_order": {"agree": 6, "disagree": 0}, "mean_difference": -0.055, "mean_absolute_difference_as_percent_of_the_mean_size": 0.8, "mean_absolute_difference_in_changes_between_members_as_percent_of_their_mean_size": 8.4}, "B2GP-PLYP-D3(BJ) against ωB97M-V": {"on_each_member's_sign": {"agree": 4, "disagree": 0}, "on_each_pair's_order": {"agree": 6, "disagree": 0}, "mean_difference": -0.01, "mean_absolute_difference_as_percent_of_the_mean_size": 0.4, "mean_absolute_difference_in_changes_between_members_as_percent_of_their_mean_size": 5.7}, "CCSD(T) against ωB97M-V": {"on_each_member's_sign": {"agree": 4, "disagree": 0}, "on_each_pair's_order": {"agree": 6, "disagree": 0}, "mean_difference": 0.0375, "mean_absolute_difference_as_percent_of_the_mean_size": 0.6, "mean_absolute_difference_in_changes_between_members_as_percent_of_their_mean_size": 5.5}}}, {"quantity": "the adiabatic electron affinity, in eV", "methods_and_checks": ["Single points in PySCF, in a triple-zeta basis with diffuse functions (quadruple zeta for CCSD(T)), on ωB97X-D3(BJ) structures, with a shared spin–orbit shift and, unless the value is vertical, zero-point energy. A member may never have been made. Each ion has the lowest form that any start reached. Other isomers weren't searched for, and may lie lower. The check that follows covers only the members that are marked as within it. On 36 measured adiabatic electron affinities of transition metals' compounds (mostly oxides and carbonyls, with only two halides), ωB97M-V is off by a mean of 0.20 eV (9.8%), which passes the limit of 12% that was set beforehand, as do its trends."], "members": [{"member": "ZrCl3", "note": "The methods disagree on the spin of ZrCl3⁻: the triplet is lower in PBE0-D3(BJ), by up to 0.02 eV. The relaxed ZrCl3⁻ is taken as the singlet in every method. In the reference determinant of B2GP-PLYP-D3(BJ), ZrCl3⁻ is a mixture of spins (⟨S²⟩ is 0.62, against 0.00 for a pure singlet), which makes B2GP-PLYP-D3(BJ) less sure.", "ωB97M-V": 1.42, "PBE0-D3(BJ)": 1.29, "r²SCAN-D4": 1.28, "B2GP-PLYP-D3(BJ)": 1.3, "CCSD(T)": 1.45}, {"member": "ZrCl2(OH)", "ωB97M-V": 1.0, "PBE0-D3(BJ)": 0.87, "r²SCAN-D4": 0.82, "B2GP-PLYP-D3(BJ)": 0.98, "CCSD(T)": 1.09}, {"member": "ZrCl(OH)2", "ωB97M-V": 0.59, "PBE0-D3(BJ)": 0.53, "r²SCAN-D4": 0.5, "B2GP-PLYP-D3(BJ)": 0.63, "CCSD(T)": 0.73}, {"member": "Zr(OH)3", "ωB97M-V": 0.22, "PBE0-D3(BJ)": 0.21, "r²SCAN-D4": 0.18, "B2GP-PLYP-D3(BJ)": 0.28, "CCSD(T)": 0.38}], "agreement": {"margin": 0.05, "all methods": {"on_each_member's_sign": {"agree": 4, "disagree": 0}, "on_each_pair's_order": {"agree": 6, "disagree": 0}}, "PBE0-D3(BJ) against ωB97M-V": {"on_each_member's_sign": {"agree": 4, "disagree": 0}, "on_each_pair's_order": {"agree": 6, "disagree": 0}, "mean_difference": -0.0825, "mean_absolute_difference_as_percent_of_the_mean_size": 10.2, "mean_absolute_difference_in_changes_between_members_as_percent_of_their_mean_size": 10.7}, "r²SCAN-D4 against ωB97M-V": {"on_each_member's_sign": {"agree": 4, "disagree": 0}, "on_each_pair's_order": {"agree": 6, "disagree": 0}, "mean_difference": -0.112, "mean_absolute_difference_as_percent_of_the_mean_size": 13.9, "mean_absolute_difference_in_changes_between_members_as_percent_of_their_mean_size": 11.7}, "B2GP-PLYP-D3(BJ) against ωB97M-V": {"on_each_member's_sign": {"agree": 4, "disagree": 0}, "on_each_pair's_order": {"agree": 6, "disagree": 0}, "mean_difference": -0.01, "mean_absolute_difference_as_percent_of_the_mean_size": 7.4, "mean_absolute_difference_in_changes_between_members_as_percent_of_their_mean_size": 15.0}, "CCSD(T) against ωB97M-V": {"on_each_member's_sign": {"agree": 4, "disagree": 0}, "on_each_pair's_order": {"agree": 6, "disagree": 0}, "mean_difference": 0.105, "mean_absolute_difference_as_percent_of_the_mean_size": 13.0, "mean_absolute_difference_in_changes_between_members_as_percent_of_their_mean_size": 11.0}}}, {"quantity": "the peak of the total cross section for ionisation by electrons, in Å²", "methods_and_checks": ["The binary-encounter-Bethe (BEB) model, on PySCF's Hartree–Fock orbitals with its threshold moved to DFT's ionisation energy, or on G₀W₀'s levels from ωB97X-D3(BJ). Both have core potentials beyond Ne. On 1 measured peak cross section of a transition metal's compound, BEB on Hartree–Fock's levels is off by 0.30 Å² (2.0%), but that is too few to judge."], "members": [{"member": "ZrCl3", "BEB on Hartree–Fock's levels": 13.1, "BEB on G₀W₀'s levels": 14.7}, {"member": "ZrCl2(OH)", "BEB on Hartree–Fock's levels": 12.1, "BEB on G₀W₀'s levels": 13.7}, {"member": "ZrCl(OH)2", "BEB on Hartree–Fock's levels": 11.0, "BEB on G₀W₀'s levels": 12.6}, {"member": "Zr(OH)3", "BEB on Hartree–Fock's levels": 9.88, "BEB on G₀W₀'s levels": 11.6}], "agreement": {"BEB on G₀W₀'s levels against BEB on Hartree–Fock's levels": {"on_each_member's_sign": {"agree": 4, "disagree": 0}, "on_each_pair's_order": {"agree": 6, "disagree": 0}, "mean_difference": 1.63, "mean_absolute_difference_as_percent_of_the_mean_size": 14.1, "mean_absolute_difference_in_changes_between_members_as_percent_of_their_mean_size": 3.3}}}, {"quantity": "the mean static electronic polarisability, in Å³", "methods_and_checks": ["ωB97M-V without its VV10 term, in PySCF, with all electrons in x2c-TZVPPall and diffuse functions. The polarisability is the electronic part alone, from the dipole in small static fields. The check that follows covers only the members that are marked as within it. On 16 measured polarisabilities (of hydrides, halides, three metallocenes and OsO4), ωB97M-V is off by a mean of 0.31 Å³ (3.6%), which passes the limit of 6% that was set beforehand, as do its trends."], "members": [{"member": "ZrCl3", "ωB97M-V": 12.7}, {"member": "ZrCl2(OH)", "ωB97M-V": 11.5}, {"member": "ZrCl(OH)2", "ωB97M-V": 10.4}, {"member": "Zr(OH)3", "ωB97M-V": 9.52}]}]}